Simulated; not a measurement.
{"stack_from_the_bottom_up": "C54 TiSi2(001) | 3 atomic planes of Ta-terminated rock-salt TaN(111) | Mo(110)", "subject": "The electrical resistance and the adhesion of a thin crystalline layer between two conductors, as at the floor of a via in a chip's wiring.", "series": ["Mo(110) | 3 atomic planes of Ta-terminated rock-salt TaN(111) | another conductor (what changes is that conductor, and with it the match of the lattices)"], "method": {"structure": "Plane-wave PAW r²SCAN in our DFT code, at 0 K, with a smooth cutoff centred on 510 eV and no spin–orbit coupling. The slab has 212 atoms and 115 Å², with vacuum beyond it and a dipole correction. Its crystals share one plane lattice, at which each bulk was relaxed along the normal. Each lead's outer planes keep that bulk's spacing, and the upper ones move as one block. The rest was relaxed with 8 k-points in the plane and 0.2 eV of Gaussian smearing, without spin.", "search": "The learned potentials PET-MAD-XS and PET-MAD proposed forms, in 360 relaxations and short anneals. Those varied each crystal's translation and twin, and the number of each lead's atoms at its face (by whole formula units), which come from or go to its bulk. 2 of 2 independent searches ended within 0.01 J/m² of PET-MAD's lowest. r²SCAN relaxed 3 forms, and the lowest that kept both leads' crystals whole is given. The faces, their terminations and orientation, and the repeat were chosen, and not searched. The interfaces were kept sharp, so mixing and reaction weren't tried. A separate search, which let N move, follows the structure.", "resistance": "Landauer transmission at zero bias between two semi-infinite perfect crystals, from plane-wave PAW DFT in our DFT code, in r²SCAN, PBEsol and LAK (the meta-GGA of Lebeda, Aschebrock and Kümmel), all on one structure. The junction's potential comes from a slab of 382 atoms, with about 15 Å or more of each crystal, k-points that span 38 Å or more, a Gaussian smearing of 0.1 eV and no search for lower electronic states. Each crystal's potential comes from a bulk run of its own. The plane waves fade out smoothly around 510 eV in r²SCAN, 480 eV in PBEsol and 570 eV in LAK. The conductance per area, G, is averaged over the electrons' energies at 300 K, with the atoms at rest, and is summed over 50 inequivalent k-points in r²SCAN, on a fixed mesh of 12×8. With G₁ and G₂ the perfect crystals' ballistic conductances, the specific resistance is 1/G − (1/G₁ + 1/G₂)/2, a formula that takes the arriving electrons' directions to be randomised. 1 fΩ m² is 10⁻¹⁵ Ω m².", "adhesion": "The work of adhesion parts two materials. A bare lead is left with a perfect, pure face, for which any atoms come from or go to its bulk, and a film stays on its other side. Each half keeps the stack's plane lattice, and was shaken and relaxed by r²SCAN, with no search for reconstructions. The energies are single points with 14 k-points and 0.15 eV of smearing, extrapolated to none, each with a search for lower electronic states, which tries other magnetic orders in r²SCAN only. PBEsol and RPBE use r²SCAN's structures, scaled evenly to their own mean volume of the two leads."}, "checks_and_errors": {"resistance": "This method missed its lab check. On sharp joins of 27 pairs of elemental metals, the main method differed from the resistances measured in cold, mostly sputtered multilayers by a factor of 1.8 on average, with 16 too high, and several off by over threefold. A magnet counted by a quarter of the sum of its two spins' resistances. Without the 4 pairs that mix most in those samples the mean factor was 1.6. Where two pairs' measurements differ by over 75%, it ordered them rightly 83% of the time. Through a layer of h-BN it was many orders of magnitude under the one measurement, whose transferred sheet may not have been in clean contact. We found no usable measurement for a conducting liner, a residue or a compound's join. As a second code, SIESTA with TBtrans repeated 88 of our smaller junctions in PBEsol, on the same structures and by the same formula. Of those, 53 had a liner or residue, and 81 were drawn at random. It gave no result on 2 more. It hadn't finished 2 more. Our DFT code's whole resistance differed from SIESTA's by a median 1.9%, and by at most 17%.", "adhesion": "Works of adhesion missed our lab check, on 12 similar pairs, nearly all with Cu. Clean cells at 0 K differed from the measurements, most of which were made hot, by 99% of their size on average (10 too high).", "our_tests_of_these_stacks": "In 12 stacks, longer leads with refined k-points moved the resistance by under 4%, but by 9% through graphene. In eight, denser k-points moved the work by under 1%. Relaxing 4 Å more of each lead moved the work by up to 3%, and the resistance by up to 4% in six joins and by 5, 9 and 21% through three crystalline films. In 11 such stacks drawn at random, a search of twice the effort from another seed found a form over 0.01 J/m² lower once, by 0.08 J/m². The match matters more: Mo(001) | TiN(001) | Mo(001) had about three times the resistance and twice the adhesion with Mo[100] along TiN[110], atom for atom, as with their cube axes aligned, at 8:9 cells. ", "limits": "The film has no vacancies or grain boundaries, and its atoms are at rest, so it lacks a real film's own resistivity, and its resistance needn't rise with its thickness. A real liner is often amorphous, off its formula or oxidised. A small repeat has no widely spaced misfit dislocations, and fixes the crystals' orientation and strain. The given work keeps TaN's Ta face ideal, both in the stack and bare, though the bare face is only a local minimum. "}, "layers_in_r²SCAN": {"lower TiSi2": {"crystal": "C54", "axes_of_its_indices_A": [4.8, 8.2, 8.5], "surface_cells": 6, "principal_strains_in_the_plane_percent": [-0.3, -2.4], "strain_along_the_normal_percent": 0.2}, "TaN": {"crystal": "rock salt", "surface_cells": 14, "principal_strains_in_the_plane_percent": [0.3, -2.4], "height_from_its_lowest_atom_to_its_highest_A": 2.81, "mean_and_largest_distance_of_an_atom_from_its_crystal's_site_A": [0.11, 0.21], "least_angle_between_its_closest_rows_of_metal_or_Si_atoms_and_those_of_the_crystal_below_deg": 18}, "upper Mo": {"crystal": "bcc", "surface_cells": 16, "principal_strains_in_the_plane_percent": [2.5, -0.3], "strain_along_the_normal_percent": -1.0, "least_angle_between_its_closest_rows_of_metal_or_Si_atoms_and_those_of_the_crystal_below_deg": 0}, "atoms_added_to_the_lower_and_the_upper_lead's_perfect_face": [0, 0]}, "resistance": {"by_method": {"r²SCAN": {"specific_resistance_fOhm_m2": 2.61, "conductance_per_fOhm_m2": 0.2514, "perfect_crystal's_ballistic_conductance_per_fOhm_m2": {"lower TiSi2": 0.54, "upper Mo": 1.13}, "percent_of_channels_reflected": {"lower TiSi2": 53.4, "upper Mo": 77.8}, "percent_that_must_reflect_for_want_of_a_channel_at_the_same_wavevector_of_this_cell": {"lower TiSi2": 0.0, "upper Mo": 52.0}, "change_in_the_resistance_on_every_other_k_point_percent": 1.8}, "PBEsol": {"specific_resistance_fOhm_m2": 2.53, "conductance_per_fOhm_m2": 0.2576, "perfect_crystal's_ballistic_conductance_per_fOhm_m2": {"lower TiSi2": 0.538, "upper Mo": 1.17}, "percent_of_channels_reflected": {"lower TiSi2": 52.2, "upper Mo": 78.1}, "percent_that_must_reflect_for_want_of_a_channel_at_the_same_wavevector_of_this_cell": {"lower TiSi2": 0.0, "upper Mo": 54.0}, "change_in_the_resistance_on_every_other_k_point_percent": 2.0}, "LAK": {"specific_resistance_fOhm_m2": 2.67, "conductance_per_fOhm_m2": 0.2471, "perfect_crystal's_ballistic_conductance_per_fOhm_m2": {"lower TiSi2": 0.543, "upper Mo": 1.09}, "percent_of_channels_reflected": {"lower TiSi2": 54.5, "upper Mo": 77.2}, "percent_that_must_reflect_for_want_of_a_channel_at_the_same_wavevector_of_this_cell": {"lower TiSi2": 0.0, "upper Mo": 50.0}, "change_in_the_resistance_on_every_other_k_point_percent": 0.7}}, "range_across_methods_as_percent_of_their_mean": 5.3, "what_it_adds_to_a_via_of_10_by_10_nm_in_r²SCAN_ohm": 26.1}, "adhesion": {"lower TiSi2 | TaN": {"work_of_adhesion_J_m2": {"r²SCAN": 4.42, "PBEsol": 4.57, "RPBE": 3.82}, "work_functions_of_the_parted_faces_in_r²SCAN_eV": {"lower half": 3.73, "upper half": 4.98}}, "TaN | upper Mo": {"work_of_adhesion_J_m2": {"r²SCAN": 5.87, "PBEsol": 6.0, "RPBE": 5.13}, "work_functions_of_the_parted_faces_in_r²SCAN_eV": {"lower half": 4.95, "upper half": 4.46}}}, "with_copper_for_comparison": {"Cu(111) | 3 atomic planes of Ta-terminated rock-salt TaN(111) | Cu(111)": {"specific_resistance_fOhm_m2": {"r²SCAN": 0.995, "PBEsol": 1.0, "LAK": 0.983}, "work_of_adhesion_J_m2": {"r²SCAN": 4.01, "PBEsol": 4.2, "RPBE": 3.21}, "notes": ["These values are for the TaN's ideal Ta face. The lowest form that we found with N moved out from beneath such a face (1 N at the lower face, where each plane has 9 sites) is 0.08 J/m² higher in r²SCAN (2% of that interface's work)."]}}, "bonds_and_charges_in_r²SCAN": {"lower TiSi2 | TaN": {"spacing_of_the_two_first_layers_A": 2.27, "their_ranges_of_heights_A": [0.56, 0.34], "pairs_of_the_two_materials": {"Si-N": {"shortest_A": 3.48}, "Si-Ta": {"shortest_A": 2.47, "within_3.07_A": {"per_nm2": 22.7, "mean_A": 2.7}}, "Ti-N": {"shortest_A": 3.72}, "Ti-Ta": {"shortest_A": 2.66, "within_3.48_A": {"per_nm2": 13.1, "mean_A": 2.97}}}, "atoms_at_the_interface": {"lower TiSi2": {"Si": {"atoms": 12, "mean_bader_charge_e": -0.79}, "Ti": {"atoms": 6, "mean_bader_charge_e": 1.17}}, "TaN": {"Ta": {"atoms": 14, "mean_bader_charge_e": 1.07}}}}, "TaN | upper Mo": {"spacing_of_the_two_first_layers_A": 2.31, "their_ranges_of_heights_A": [0.05, 0.13], "pairs_of_the_two_materials": {"N-Mo": {"shortest_A": 3.64}, "Ta-Mo": {"shortest_A": 2.72, "within_3.48_A": {"per_nm2": 42.7, "mean_A": 2.97}}}, "atoms_at_the_interface": {"TaN": {"Ta": {"atoms": 14, "mean_bader_charge_e": 1.09}}, "upper Mo": {"Mo": {"atoms": 16, "mean_bader_charge_e": -0.15}}}}, "the leads' deeper relaxed planes": {"lower TiSi2": {"Si": {"atoms": 24, "mean_bader_charge_e": -0.61}, "Ti": {"atoms": 12, "mean_bader_charge_e": 1.24}}, "upper Mo": {"Mo": {"atoms": 32, "mean_bader_charge_e": 0.01}}}, "net_bader_charge_e_per_nm2": {"lower TiSi2": -2.1, "TaN": 4.2, "upper Mo": -2.1}}, "notes": ["These values are for the TaN's ideal Ta face. The lowest form that we found with N moved out from beneath such a face (1 N at the upper face, where each plane has 14 sites) is 0.05 J/m² lower in r²SCAN (0.8% of that interface's work). Its resistance in fΩ m² is 2.57 in r²SCAN, 2.47 in PBEsol and 2.63 in LAK. Parting that form where it has such N takes 5.65 J/m² in r²SCAN, counted to bare TaN that keeps the moved N, and not to the ideal bare face, which mostly lies higher."], "structure": {"about": "The relaxed slab. Its first 36 atoms and its next 32 are perfect crystal, which the lower and the upper lead continue.", "cell_A": [[8.2056, 0.0, 0.0], [0.3032, 13.9836, 0.0], [0.0, 0.0, 38.0]], "atoms_A": [["Si", 5.79, 13.955, 8.636], ["Si", 1.435, 2.302, 8.636], ["Si", 5.588, 4.633, 8.636], ["Si", 1.536, 6.963, 8.636], ["Si", 5.689, 9.294, 8.636], ["Si", 1.637, 11.625, 8.636], ["Si", 2.718, 0.028, 8.636], ["Si", 6.872, 2.359, 8.636], ["Si", 2.819, 4.69, 8.636], ["Si", 6.973, 7.02, 8.636], ["Si", 2.921, 9.351, 8.636], ["Si", 7.074, 11.682, 8.636], ["Ti", 4.153, 2.331, 8.638], ["Ti", 0.101, 4.661, 8.638], ["Ti", 4.254, 6.992, 8.638], ["Ti", 0.202, 9.322, 8.638], ["Ti", 4.355, 11.653, 8.638], ["Ti", 0.0, 0.0, 8.638], ["Si", 5.048, 12.847, 6.501], ["Si", 0.692, 1.194, 6.501], ["Si", 4.846, 3.524, 6.501], ["Si", 0.793, 5.855, 6.501], ["Si", 4.947, 8.186, 6.501], ["Si", 0.894, 10.516, 6.501], ["Si", 3.461, 1.137, 6.501], ["Si", 7.614, 3.467, 6.501], ["Si", 3.562, 5.798, 6.501], ["Si", 7.716, 8.129, 6.501], ["Si", 3.663, 10.459, 6.501], ["Si", 7.817, 12.79, 6.501], ["Ti", 6.18, 1.165, 6.5], ["Ti", 2.127, 3.496, 6.5], ["Ti", 6.281, 5.826, 6.5], ["Ti", 2.228, 8.157, 6.5], ["Ti", 6.382, 10.488, 6.5], ["Ti", 2.329, 12.818, 6.5], ["Mo", 0.507, 4.306, 28.911], ["Mo", 6.623, 2.558, 28.911], ["Mo", 4.534, 0.81, 28.911], ["Mo", 2.748, 13.046, 28.911], ["Mo", 0.659, 11.298, 28.911], ["Mo", 6.775, 9.55, 28.911], ["Mo", 4.686, 7.802, 28.911], ["Mo", 2.596, 6.054, 28.911], ["Mo", 7.744, 6.928, 28.911], ["Mo", 5.654, 5.18, 28.911], ["Mo", 3.565, 3.432, 28.911], ["Mo", 1.476, 1.684, 28.911], ["Mo", 7.895, 13.92, 28.911], ["Mo", 5.806, 12.172, 28.911], ["Mo", 3.717, 10.424, 28.911], ["Mo", 1.627, 8.676, 28.911], ["Mo", 2.036, 3.869, 31.117], ["Mo", 8.152, 2.121, 31.117], ["Mo", 6.063, 0.373, 31.117], ["Mo", 4.277, 12.609, 31.117], ["Mo", 2.188, 10.861, 31.117], ["Mo", 8.304, 9.113, 31.117], ["Mo", 6.215, 7.365, 31.117], ["Mo", 4.125, 5.617, 31.117], ["Mo", 1.067, 6.491, 31.117], ["Mo", 7.184, 4.743, 31.117], ["Mo", 5.094, 2.995, 31.117], ["Mo", 3.005, 1.247, 31.117], ["Mo", 1.219, 13.483, 31.117], ["Mo", 7.335, 11.735, 31.117], ["Mo", 5.246, 9.987, 31.117], ["Mo", 3.157, 8.239, 31.117], ["Si", 0.865, 10.547, 15.263], ["Si", 5.029, 12.813, 14.791], ["Si", 0.795, 1.153, 15.293], ["Si", 4.838, 3.529, 15.201], ["Si", 0.778, 5.829, 14.729], ["Si", 5.012, 8.164, 15.289], ["Si", 7.628, 12.961, 15.163], ["Si", 3.325, 0.953, 15.2], ["Si", 7.883, 3.518, 15.217], ["Si", 3.341, 5.989, 15.142], ["Si", 7.561, 7.915, 15.215], ["Si", 3.874, 10.526, 15.271], ["Ti", 2.34, 12.676, 15.114], ["Ti", 6.054, 1.231, 15.015], ["Ti", 2.229, 3.564, 15.009], ["Ti", 6.305, 5.662, 15.059], ["Ti", 2.073, 8.244, 15.024], ["Ti", 6.452, 10.547, 15.062], ["Si", 3.655, 12.775, 12.857], ["Si", 7.596, 1.144, 12.963], ["Si", 3.549, 3.45, 12.912], ["Si", 7.596, 5.789, 12.821], ["Si", 3.635, 8.138, 12.967], ["Si", 7.787, 10.445, 12.947], ["Si", 0.908, 12.858, 13.005], ["Si", 4.755, 1.176, 12.883], ["Si", 0.779, 3.531, 12.905], ["Si", 4.86, 5.866, 12.981], ["Si", 0.799, 8.174, 12.875], ["Si", 5.013, 10.526, 12.929], ["Ti", 2.066, 1.163, 12.978], ["Ti", 6.249, 3.48, 13.0], ["Ti", 2.224, 5.837, 12.826], ["Ti", 6.314, 8.158, 12.985], ["Ti", 2.284, 10.475, 13.028], ["Ti", 6.467, 12.83, 12.86], ["Si", 2.937, 11.657, 10.788], ["Si", 6.828, 0.068, 10.773], ["Si", 2.764, 2.358, 10.8], ["Si", 6.89, 4.662, 10.771], ["Si", 2.88, 7.071, 10.764], ["Si", 7.018, 9.354, 10.809], ["Si", 1.694, 13.937, 10.819], ["Si", 5.543, 2.303, 10.804], ["Si", 1.482, 4.622, 10.759], ["Si", 5.647, 6.951, 10.817], ["Si", 1.596, 9.305, 10.81], ["Si", 5.737, 11.611, 10.777], ["Ti", 4.098, -0.006, 10.763], ["Ti", 0.055, 2.327, 10.782], ["Ti", 4.203, 4.677, 10.783], ["Ti", 0.15, 6.992, 10.754], ["Ti", 4.311, 9.322, 10.786], ["Ti", 0.25, 11.665, 10.799], ["Ta", 0.807, 5.818, 17.203], ["Ta", 6.162, 6.896, 17.458], ["Ta", 3.212, 7.685, 17.361], ["Ta", 0.297, 8.877, 17.342], ["Ta", 5.423, 9.845, 17.474], ["Ta", 2.589, 10.858, 17.467], ["Ta", 7.937, 11.767, 17.39], ["Ta", 5.042, 12.829, 17.286], ["Ta", 2.224, 13.904, 17.546], ["Ta", 7.206, 0.691, 17.367], ["Ta", 4.319, 1.876, 17.319], ["Ta", 1.287, 2.832, 17.43], ["Ta", 6.629, 3.852, 17.4], ["Ta", 3.749, 4.758, 17.307], ["N", 1.421, 7.399, 18.625], ["N", 6.705, 8.498, 18.694], ["N", 3.706, 9.402, 18.718], ["N", 0.833, 10.444, 18.784], ["N", 6.139, 11.509, 18.743], ["N", 3.339, 12.515, 18.762], ["N", 0.436, 13.493, 18.724], ["N", 5.463, 0.501, 18.653], ["N", 2.64, 1.587, 18.679], ["N", 7.819, 2.465, 18.651], ["N", 4.959, 3.459, 18.679], ["N", 1.998, 4.499, 18.607], ["N", 7.333, 5.466, 18.633], ["N", 4.363, 6.405, 18.651], ["Ta", 2.622, 6.082, 19.978], ["Ta", 7.872, 7.065, 19.963], ["Ta", 4.9, 8.038, 20.0], ["Ta", 1.98, 9.012, 19.966], ["Ta", 7.26, 10.042, 19.983], ["Ta", 4.355, 11.054, 19.995], ["Ta", 1.514, 12.095, 19.971], ["Ta", 6.913, 13.124, 19.982], ["Ta", 3.795, 0.183, 19.98], ["Ta", 0.919, 1.224, 20.01], ["Ta", 6.241, 2.207, 19.999], ["Ta", 3.283, 3.202, 19.969], ["Ta", 0.33, 4.18, 19.973], ["Ta", 5.572, 5.136, 19.967], ["Mo", 4.099, 5.608, 22.234], ["Mo", 1.912, 3.836, 22.253], ["Mo", 8.0, 2.103, 22.322], ["Mo", 5.965, 0.379, 22.356], ["Mo", 4.327, 12.616, 22.327], ["Mo", 2.325, 10.855, 22.317], ["Mo", 0.239, 9.121, 22.286], ["Mo", 6.289, 7.379, 22.241], ["Mo", 3.27, 8.26, 22.263], ["Mo", 1.092, 6.493, 22.226], ["Mo", 7.107, 4.715, 22.239], ["Mo", 4.948, 2.964, 22.282], ["Mo", 2.873, 1.244, 22.348], ["Mo", 1.188, 13.493, 22.328], ["Mo", 7.439, 11.739, 22.323], ["Mo", 5.4, 10.001, 22.312], ["Mo", 5.638, 5.182, 24.459], ["Mo", 3.526, 3.449, 24.484], ["Mo", 1.438, 1.698, 24.513], ["Mo", 7.885, 13.922, 24.533], ["Mo", 5.824, 12.165, 24.531], ["Mo", 3.754, 10.407, 24.5], ["Mo", 1.666, 8.651, 24.483], ["Mo", 7.76, 6.914, 24.461], ["Mo", 4.717, 7.783, 24.469], ["Mo", 2.596, 6.048, 24.457], ["Mo", 0.476, 4.317, 24.468], ["Mo", 6.58, 2.578, 24.505], ["Mo", 4.507, 0.82, 24.525], ["Mo", 2.752, 13.042, 24.536], ["Mo", 0.693, 11.284, 24.512], ["Mo", 6.816, 9.527, 24.489], ["Mo", 7.172, 4.753, 26.689], ["Mo", 5.074, 3.008, 26.696], ["Mo", 2.987, 1.26, 26.709], ["Mo", 1.214, 13.487, 26.709], ["Mo", 7.348, 11.727, 26.705], ["Mo", 5.263, 9.976, 26.701], ["Mo", 3.172, 8.233, 26.69], ["Mo", 1.071, 6.49, 26.688], ["Mo", 6.225, 7.362, 26.687], ["Mo", 4.12, 5.622, 26.687], ["Mo", 2.019, 3.882, 26.691], ["Mo", 8.132, 2.135, 26.702], ["Mo", 6.051, 0.382, 26.712], ["Mo", 4.282, 12.608, 26.708], ["Mo", 2.202, 10.851, 26.705], ["Mo", 8.322, 9.104, 26.695]]}, "forms_with_N_moved_into_an_interface": {"method": "A separate search moved N from the plane just beneath either Ta face into the interface, and left vacancies. An N counts as moved if it ends beyond the outer Ta plane's mean height. In 270 relaxations, the learned potentials PET-MAD-XS and PET-MAD varied how many moved, their places and the crystals' translation. r²SCAN relaxed their lowest form for 2 counts of moved N. The share between the two faces is the potentials' choice, and an energy covers both. N wasn't taken from deeper planes or dissolved in a neighbour, so a lower form may well exist, and no barrier was calculated. The single points, transmissions and partings are made as for the given form, and the last two only where this one is lower.", "r²SCAN_energy_over_the_lowest_ideal_form_on_the_relaxations'_k_points_J_m2": {"0 N at the lower face and 1 at the upper": -0.05, "0 N at the lower face and 2 at the upper": 0.0}, "the_lowest": {"form": "At TaN | upper Mo, 1 N, for a plane's 14, lies 1.0 Å beyond the mean height of the TaN's outer Ta plane, and 2.1 Å from the nearest atom (Mo) of the other material.", "single_point_energy_over_the_given_form_J_m2": {"r²SCAN": -0.05, "PBEsol": -0.05, "RPBE": -0.05}, "specific_resistance_fOhm_m2": {"r²SCAN": 2.57, "PBEsol": 2.47, "LAK": 2.63}, "work_of_adhesion_with_the_moved_N_left_on_the_TaN_J_m2": {"TaN | upper Mo": {"r²SCAN": 5.65, "PBEsol": 5.82, "RPBE": 4.92}}, "notes": ["Its work is counted to a bare face that keeps that N, whereas the given form's is counted to the ideal one. So it can be the smaller though this stack is lower, and a cut that takes the N from the TaN wasn't tried.", "The TaN's distortion and the other material's face can change too, so the changes in energy and resistance needn't be the moved N's alone."], "structure": {"about": "The relaxed slab. Its first 36 atoms and its next 32 are perfect crystal, which the lower and the upper lead continue.", "cell_A": [[8.2056, 0.0, 0.0], [0.3032, 13.9836, 0.0], [0.0, 0.0, 38.0]], "atoms_A": [["Si", 5.79, 13.955, 8.636], ["Si", 1.435, 2.302, 8.636], ["Si", 5.588, 4.633, 8.636], ["Si", 1.536, 6.963, 8.636], ["Si", 5.689, 9.294, 8.636], ["Si", 1.637, 11.625, 8.636], ["Si", 2.718, 0.028, 8.636], ["Si", 6.872, 2.359, 8.636], ["Si", 2.819, 4.69, 8.636], ["Si", 6.973, 7.02, 8.636], ["Si", 2.921, 9.351, 8.636], ["Si", 7.074, 11.682, 8.636], ["Ti", 4.153, 2.331, 8.638], ["Ti", 0.101, 4.661, 8.638], ["Ti", 4.254, 6.992, 8.638], ["Ti", 0.202, 9.322, 8.638], ["Ti", 4.355, 11.653, 8.638], ["Ti", 0.0, 0.0, 8.638], ["Si", 5.048, 12.847, 6.501], ["Si", 0.692, 1.194, 6.501], ["Si", 4.846, 3.524, 6.501], ["Si", 0.793, 5.855, 6.501], ["Si", 4.947, 8.186, 6.501], ["Si", 0.894, 10.516, 6.501], ["Si", 3.461, 1.137, 6.501], ["Si", 7.614, 3.467, 6.501], ["Si", 3.562, 5.798, 6.501], ["Si", 7.716, 8.129, 6.501], ["Si", 3.663, 10.459, 6.501], ["Si", 7.817, 12.79, 6.501], ["Ti", 6.18, 1.165, 6.5], ["Ti", 2.127, 3.496, 6.5], ["Ti", 6.281, 5.826, 6.5], ["Ti", 2.228, 8.157, 6.5], ["Ti", 6.382, 10.488, 6.5], ["Ti", 2.329, 12.818, 6.5], ["Mo", 6.431, 1.125, 28.912], ["Mo", 4.645, 13.36, 28.912], ["Mo", 2.556, 11.613, 28.912], ["Mo", 0.466, 9.865, 28.912], ["Mo", 6.583, 8.117, 28.912], ["Mo", 4.493, 6.369, 28.912], ["Mo", 2.404, 4.621, 28.912], ["Mo", 0.315, 2.873, 28.912], ["Mo", 5.462, 3.747, 28.912], ["Mo", 3.373, 1.999, 28.912], ["Mo", 1.284, 0.251, 28.912], ["Mo", 7.703, 12.487, 28.912], ["Mo", 5.614, 10.739, 28.912], ["Mo", 3.525, 8.991, 28.912], ["Mo", 1.435, 7.243, 28.912], ["Mo", 7.552, 5.495, 28.912], ["Mo", 7.96, 0.688, 31.118], ["Mo", 6.174, 12.924, 31.118], ["Mo", 4.085, 11.176, 31.118], ["Mo", 1.996, 9.428, 31.118], ["Mo", 8.112, 7.68, 31.118], ["Mo", 6.023, 5.932, 31.118], ["Mo", 3.933, 4.184, 31.118], ["Mo", 1.844, 2.436, 31.118], ["Mo", 6.991, 3.31, 31.118], ["Mo", 4.902, 1.562, 31.118], ["Mo", 3.116, 13.797, 31.118], ["Mo", 1.027, 12.05, 31.118], ["Mo", 7.143, 10.302, 31.118], ["Mo", 5.054, 8.554, 31.118], ["Mo", 2.964, 6.806, 31.118], ["Mo", 0.875, 5.058, 31.118], ["Si", 1.039, 10.305, 15.1], ["Si", 4.832, 12.861, 15.249], ["Si", 0.873, 1.344, 15.223], ["Si", 4.946, 3.333, 15.126], ["Si", 0.582, 5.826, 15.259], ["Si", 5.108, 8.364, 15.187], ["Si", 7.827, 12.781, 15.255], ["Si", 3.393, 1.182, 15.303], ["Si", 7.622, 3.484, 14.803], ["Si", 3.6, 5.771, 15.252], ["Si", 7.668, 8.154, 15.25], ["Si", 3.673, 10.489, 14.739], ["Ti", 2.254, 12.743, 15.049], ["Ti", 6.316, 1.107, 15.051], ["Ti", 2.117, 3.643, 15.115], ["Ti", 6.219, 5.749, 15.029], ["Ti", 2.399, 8.085, 14.985], ["Ti", 6.359, 10.632, 15.057], ["Si", 3.681, 12.775, 12.917], ["Si", 7.612, 1.149, 12.908], ["Si", 3.539, 3.46, 12.989], ["Si", 7.646, 5.777, 12.911], ["Si", 3.669, 8.142, 12.871], ["Si", 7.802, 10.456, 12.973], ["Si", 0.915, 12.86, 12.936], ["Si", 4.766, 1.198, 12.962], ["Si", 0.802, 3.527, 12.866], ["Si", 4.87, 5.864, 12.937], ["Si", 0.825, 8.179, 12.942], ["Si", 5.07, 10.518, 12.829], ["Ti", 2.094, 1.158, 12.984], ["Ti", 6.192, 3.479, 12.866], ["Ti", 2.172, 5.836, 13.021], ["Ti", 6.353, 8.15, 12.969], ["Ti", 2.237, 10.475, 12.83], ["Ti", 6.422, 12.837, 13.027], ["Si", 2.974, 11.694, 10.761], ["Si", 6.816, 0.029, 10.817], ["Si", 2.762, 2.373, 10.814], ["Si", 6.92, 4.694, 10.771], ["Si", 2.859, 7.009, 10.806], ["Si", 7.019, 9.366, 10.807], ["Si", 1.692, 13.954, 10.809], ["Si", 5.533, 2.263, 10.775], ["Si", 1.515, 4.648, 10.789], ["Si", 5.645, 6.956, 10.802], ["Si", 1.58, 9.249, 10.758], ["Si", 5.775, 11.654, 10.782], ["Ti", 4.1, 0.002, 10.787], ["Ti", 0.056, 2.332, 10.77], ["Ti", 4.203, 4.651, 10.793], ["Ti", 0.146, 6.988, 10.78], ["Ti", 4.311, 9.326, 10.753], ["Ti", 0.256, 11.643, 10.785], ["Ta", 7.622, 3.485, 17.297], ["Ta", 4.683, 4.519, 17.369], ["Ta", 1.902, 5.499, 17.445], ["Ta", 7.218, 6.495, 17.452], ["Ta", 4.223, 7.365, 17.328], ["Ta", 1.288, 8.548, 17.354], ["Ta", 6.622, 9.39, 17.454], ["Ta", 3.761, 10.434, 17.201], ["Ta", 0.745, 11.492, 17.327], ["Ta", 6.124, 12.464, 17.424], ["Ta", 3.218, 13.483, 17.474], ["Ta", 8.118, 0.393, 17.361], ["Ta", 5.148, 1.527, 17.433], ["Ta", 2.256, 2.404, 17.544], ["N", 8.299, 5.143, 18.7], ["N", 5.475, 6.178, 18.684], ["N", 2.522, 7.211, 18.665], ["N", 7.89, 8.106, 18.741], ["N", 4.878, 9.121, 18.605], ["N", 2.033, 10.112, 18.585], ["N", 7.263, 11.059, 18.658], ["N", 4.336, 12.021, 18.626], ["N", 1.385, 13.055, 18.682], ["N", 6.341, 0.132, 18.676], ["N", 3.366, 1.167, 20.985], ["N", 0.439, 2.1, 18.698], ["N", 5.882, 3.171, 18.677], ["N", 2.958, 4.191, 18.75], ["Ta", 1.165, 3.756, 19.948], ["Ta", 6.566, 4.777, 19.979], ["Ta", 3.774, 5.834, 19.996], ["Ta", 0.896, 6.836, 20.01], ["Ta", 6.187, 7.854, 20.007], ["Ta", 3.259, 8.822, 19.964], ["Ta", 0.297, 9.798, 19.97], ["Ta", 5.519, 10.749, 19.976], ["Ta", 2.582, 11.713, 19.951], ["Ta", 7.815, 12.688, 19.982], ["Ta", 4.848, 13.711, 19.917], ["Ta", 1.638, 0.719, 19.905], ["Ta", 6.926, 1.707, 19.943], ["Ta", 4.05, 2.764, 19.856], ["Mo", 2.033, 2.437, 22.257], ["Mo", 8.078, 0.704, 22.27], ["Mo", 6.216, 12.952, 22.238], ["Mo", 4.044, 11.164, 22.246], ["Mo", 1.868, 9.406, 22.25], ["Mo", 7.957, 7.684, 22.326], ["Mo", 5.938, 5.969, 22.357], ["Mo", 4.02, 4.243, 22.289], ["Mo", 0.845, 5.071, 22.326], ["Mo", 7.108, 3.312, 22.318], ["Mo", 5.032, 1.584, 22.283], ["Mo", 3.158, 13.668, 22.357], ["Mo", 1.013, 12.042, 22.241], ["Mo", 7.057, 10.294, 22.242], ["Mo", 4.897, 8.538, 22.279], ["Mo", 2.822, 6.813, 22.353], ["Mo", 3.413, 1.978, 24.506], ["Mo", 1.317, 0.238, 24.477], ["Mo", 7.71, 12.476, 24.464], ["Mo", 5.582, 10.741, 24.468], ["Mo", 3.479, 9.005, 24.492], ["Mo", 1.395, 7.259, 24.514], ["Mo", 7.543, 5.499, 24.533], ["Mo", 5.479, 3.744, 24.509], ["Mo", 2.411, 4.605, 24.517], ["Mo", 0.353, 2.861, 24.498], ["Mo", 6.477, 1.111, 24.491], ["Mo", 4.676, 13.352, 24.475], ["Mo", 2.534, 11.575, 24.496], ["Mo", 0.424, 9.874, 24.48], ["Mo", 6.535, 8.142, 24.506], ["Mo", 4.465, 6.378, 24.521], ["Mo", 4.918, 1.556, 26.699], ["Mo", 3.128, 13.788, 26.693], ["Mo", 1.027, 12.051, 26.689], ["Mo", 7.13, 10.312, 26.694], ["Mo", 5.032, 8.562, 26.698], ["Mo", 2.944, 6.809, 26.706], ["Mo", 0.87, 5.054, 26.704], ["Mo", 7.0, 3.3, 26.705], ["Mo", 3.939, 4.177, 26.701], ["Mo", 1.857, 2.425, 26.706], ["Mo", 7.976, 0.681, 26.698], ["Mo", 6.185, 12.92, 26.697], ["Mo", 4.079, 11.181, 26.69], ["Mo", 1.974, 9.428, 26.701], ["Mo", 8.089, 7.688, 26.704], ["Mo", 6.009, 5.934, 26.708]]}}}, "run_times": ["r²SCAN relaxation of a bulk crystal, in our DFT code, 3 runs (1 to 6 atoms): 5 to 27 s each on 8 vCPUs (AMD EPYC).", "r²SCAN relaxation of the bulk crystals on their common plane lattice, in our DFT code (6 atoms): 78 s on 16 vCPUs (AMD EPYC).", "search for the stack's forms with the learned potentials PET-MAD-XS and PET-MAD, 2 runs (212 atoms): 790 to 1,250 s each on 16 vCPUs (AMD EPYC, Intel Xeon).", "r²SCAN relaxation of the stack, in our DFT code, 3 runs (212 atoms): 796 to 3,511 s each on 32 vCPUs (AMD EPYC, Intel Xeon).", "r²SCAN single point, in our DFT code, 7 runs (80 to 212 atoms): 52 to 158 s each on one H100.", "r²SCAN relaxation of one of the parted halves, in our DFT code, 4 runs (80 to 132 atoms): 14 to 26 s each on one H100.", "r²SCAN relaxation of one of the parted halves, in our DFT code, 2 runs (80 to 90 atoms): 128 to 207 s each on 16 vCPUs (AMD EPYC, Intel Xeon).", "r²SCAN single point, in our DFT code (90 atoms): 1,420 s on 16 vCPUs (AMD EPYC).", "PBEsol relaxation of a bulk crystal, in our DFT code (6 atoms): 28 s on 16 vCPUs (AMD EPYC).", "PBEsol relaxation of a bulk crystal, in our DFT code (1 atoms): 5 s on 8 vCPUs (AMD EPYC).", "PBEsol single point, in our DFT code, 3 runs (80 to 90 atoms): 635 to 916 s each on 16 vCPUs (AMD EPYC, Intel Xeon).", "RPBE relaxation of a bulk crystal, in our DFT code (6 atoms): 38 s on 16 vCPUs (AMD EPYC).", "RPBE relaxation of a bulk crystal, in our DFT code (1 atoms): 5 s on 8 vCPUs (AMD EPYC).", "RPBE single point, in our DFT code, 3 runs (80 to 90 atoms): 461 to 3,131 s each on 16 vCPUs (AMD EPYC, Intel Xeon, Intel Xeon 6975P-C).", "PBEsol single point, in our DFT code, 5 runs (122 to 212 atoms): 32 to 68 s each on one H100.", "RPBE single point, in our DFT code, 5 runs (122 to 212 atoms): 36 to 73 s each on one H100.", "r²SCAN single point, in our DFT code, in which at least one calculation stopped for want of memory, 2 runs: 594 to 1,008 s each on 16 vCPUs (AMD EPYC, Intel Xeon 6975P-C).", "r²SCAN transmission in our DFT code, 2 runs (382 atoms): 276 to 325 s each on one H100.", "PBEsol transmission in our DFT code, 2 runs (382 atoms): 247 to 248 s each on one H100.", "LAK transmission in our DFT code, 2 runs (382 atoms): 326 to 337 s each on one H100.", "search for forms with N moved into an interface with the learned potentials PET-MAD-XS and PET-MAD (212 atoms): 708 s on 16 vCPUs (Intel Xeon).", "r²SCAN relaxation of the stack, in our DFT code, 2 runs (212 atoms): 41 to 54 s each on one H100."]}